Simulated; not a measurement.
{"formula": "Ba5Bi2O10", "space_group": "Cc", "property": "point defect", "of": {"defect": "interstitial Ba"}, "method": {"name": "r²SCAN supercell at one k-point, searched from several starting structures in PBEsol, relaxed in VASP, given its energies by single points in our DFT code, corrected for its size, and set against HSE06's band edges", "program": "VASP 6.6.1 for the supercells' structures, with our DFT code for their energies, our DFT code for the band edges and the permittivity, and pydefect 0.10.1 for the correction", "known_error": "This sort of defect wasn't checked systematically, but donors' levels deeper than 0.1 eV were 0.4 eV from measured ones on average, and anion vacancies' 0.6 eV; formation energies were 0.5 eV off for Schottky and Frenkel pairs, nearly all in halides, and a like calculation of neutral oxygen vacancies was 0.8 eV off. All those tests but the oxygen vacancies' had VASP's energies for the supercells, and not our DFT code's. The cells weren't relaxed again in our DFT code, which would usually change the energies only slightly."}, "notes": ["Charges from +2 to 0 were calculated, in a supercell of 102 atoms whose images lie 10.8 Å apart. There, at one mean-value k-point, away from Γ, VASP relaxed seven defect structures with PBEsol, and then, with r²SCAN, the best at each charge that the defect held. A relaxation stops, often at its first step in the second functional, once it is predicted to gain under 4 meV more in the first or 8 meV in the second, and that gain is counted. One that runs out of steps may have up to 50 meV left. The size correction (after Kumagai and Oba) uses a static permittivity of 18 to 23 by axis.", "By these energies the crystal can't form from O₂ at 1000 K and 1 bar (−1.10 eV for O), so, of the growths that its competing phases allow, the one that needs the least of that gas is taken, whether or not it is the best. These energies put the crystal 5 meV per atom above its competing phases of other formulas, which is within the functional's error, so it is taken as level with them, which narrows the chemical potentials' range or fixes them. From its element at 0 K, whatever else that would form, it costs 4.49 eV less.", "Only its likeliest places were calculated, so a lower one may have been missed. Only the nearest neighbours are listed, so longer bonds may be left out. In such a compound of Bi, HSE06's gap may be too wide as well as too narrow, and the levels' depths err with it. The edges' error also passes into the formation energies of charged states, and of those with a shallow or localised carrier.", "The remaining notes are on the crystal's structure and ground state.", "The gap in r²SCAN is typically 20 to 30% too narrow, by our tests."], "caution": "Some of these results are doubtful; see the notes after them.", "values": {"host_band_gap_eV": 2.79, "stable_charges": [2, 0], "further_charges_may_be_stable": true, "transition_levels": [{"charges": "+2/0", "above_valence_band_eV": 1.9, "below_conduction_band_eV": 0.89}], "formation_energy_with_fermi_level_at_valence_band_top_eV": {"+2": -0.98, "+1": 1.07, "0": 2.82}, "formation_energy_with_fermi_level_in_mid_gap_eV": 1.81, "growth_for_these_energies": {"chemical_potentials_from_elements_at_0_K_eV": {"Ba": -4.49}, "in_equilibrium_with": ["solid BaO from the Materials Project", "solid Ba₄Bi₂O₉ (structure by analogy)", "solid Ba₂BiO₄ (structure by analogy)"]}}, "structure": {"cell": {"a": 6.254, "b": 10.869, "c": 18.474, "beta": 88.55}, "sites": [["Ba", "4a", 0, 0.0088, 0], ["Ba", "4a", 0.0223, 0.0145, 0.7442], ["Ba", "4a", 0.0226, 0.3175, 0.8951], ["Ba", "4a", 0.0475, 0.3409, 0.3507], ["Ba", "4a", 0.505, 0.1685, 0.6235], ["Bi", "4a", 0.0241, 0.3473, 0.7042], ["Bi", "4a", 0.4951, 0.1716, 0.0416], ["O", "4a", 0.0899, 0.4811, 0.2439], ["O", "4a", 0.182, 0.2136, 0.4779], ["O", "4a", 0.2532, 0.3829, 0.6112], ["O", "4a", 0.2119, 0.2353, 0.0032], ["O", "4a", 0.2562, 0.2541, 0.7586], ["O", "4a", 0.2699, 0.1843, 0.2745], ["O", "4a", 0.3157, 0.067, 0.1256], ["O", "4a", 0.4463, 0.4184, 0.3729], ["O", "4a", 0.5182, 0.0174, 0.9781], ["O", "4a", 0.4655, 0.3077, 0.132]], "relaxed_in": "r²SCAN", "starting_structure": "a guess, made by putting other elements into another crystal's structure, and relaxing or resizing it with learned potentials"}, "ground_state": {"method": "r²SCAN", "program": "our DFT code", "energy_above_hull_meV_per_atom": 5, "magnetic_order": "none"}, "notes_on_the_results": {"notes": ["Aligned by the mean electrostatic potential, HSE06's valence-band top lies 0.71 eV below r²SCAN's, and its conduction-band bottom 0.28 eV above r²SCAN's, whose gap is 1.80 eV with the supercell's settings. These values leave out spin–orbit coupling, which widens the ground state's gap by 0.02 eV. Unless it is said below, a deep level stays put while those edges move, so its depth changes by that edge's shift.", "The formation energies and levels are from single points in our DFT code with r²SCAN, at the same k-point, on the structures that VASP relaxed: the perfect cell's and the defect's at charges of +2, +1 and 0. The elements' energies are our DFT code's too, as the chemical potentials are. The structures, the spins, the orbitals that decide which states count and the relaxation that follows a capture are VASP's. So are r²SCAN's own gap and band edges above.", "The level (+2/0) takes more than one electron at once (negative U), and there the charge +1 lies 0.15 eV higher.", "At a charge of +2, it has 4 O at 2.32 to 2.76 Å, and 3 O atoms have moved 0.7 to 0.8 Å off their sites. At a charge of 0, it has 4 O at 2.34 to 2.78 Å, and one Ba atom has moved 0.8 Å away from it.", "At a charge of 0 the defect can capture a hole from the valence-band top, which frees 1.75 eV. Its luminescence isn't settled, since with the atoms held the charge of +1 didn't stay on the defect, so these numbers are only for information. The atoms then move, by 9.2 amu^½ Å in mass-weighted distance, and give 0.75 eV to phonons, so the emission peaks at 0.99 eV. Of that relaxation, 0.16 eV is the correction for the cell's size, mostly for the ions' polarisation beyond it. The motion and its forces are only those within the cell. By the forces that set off that motion, the phonons' mean energy is 41 meV, and so the Huang–Rhys factor is 19. That makes the band 0.41 eV wide at half its height in the cold, and 0.51 eV at 300 K. The two states' parabolas cross 0.33 eV up, which is the classical barrier to capture without light. Any error in HSE06's gap passes into these energies. This capture is at the level (+1/0), 1.75 eV above the valence-band top and 1.04 eV below the conduction-band bottom. That isn't among the levels above, since the state at a charge of +1 misses being stable by 0.15 eV where it comes nearest. In that state, with one unpaired electron and 87% of the atoms' spin on five O and one Bi, it has 4 O at 2.32 to 2.78 Å, and 2 O atoms have moved 0.7 to 0.9 Å off their sites.", "No run was made at a negative charge, since the search stops where PBEsol shows no level of the defect's own for more electrons, so such a state isn't ruled out.", "With the Fermi level less than 0.49 eV above the valence-band top its energy is below zero, so it would form until it had pushed the Fermi level back.", "The remaining notes are on the crystal's structure and ground state.", "The crystal's relaxation moved far from the starting structure."]}, "run_times": {"this_property": ["Our DFT code, r²SCAN single point (34 atoms, 16 k-points): 43 s on 4 vCPUs (Intel Xeon).", "Our DFT code, HSE06 single point with band energies (34 atoms, 16 k-points, bands at 1 k-point): 4.3 min on 32 vCPUs (Intel Xeon).", "Our DFT code, r²SCAN single point with band energies (34 atoms, 30 k-points, bands at 4 k-points): 26 s on 16 vCPUs (Intel Xeon).", "Our DFT code, r²SCAN DFPT Γ-point phonons, permittivity and Born charges with their ground state (34 atoms, 30 k-points, further k-points of its own for the field's response): 3.1 min on 16 vCPUs (AMD EPYC).", "pydefect, finite-size charge corrections, 9 runs: 2 to 4 s each on 4 vCPUs, summing to 27 s.", "Our DFT code, r²SCAN single point, 4 runs (1 k-point): from 57 s (102 atoms) to 4.7 min (103 atoms, spin-polarised, charged cell) on 4 vCPUs (Intel Xeon), summing to 12 min.", "Its runs, timed or not, include those on the perfect crystal, and any on an element, but not those behind its hull of competing phases."]}}